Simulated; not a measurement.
{"formula": "C7H13Br3OTe", "space_group": "P-1", "property": "Bader charges", "method": {"name": "r²SCAN+rVV10, with Bader's analysis of the density", "program": "our DFT code", "known_error": "In our tests on over 100 crystals, our DFT code's and VASP's mean charges of an element differed by 0.01 e in the median, and by about 0.3 e at most, in perchlorates, where our DFT code's match a calculation with all the electrons."}, "notes": ["Sites are numbered by element in the order of the structure's list, and are given only where an element's atoms differ by 0.05 e or more.", "A Bader charge is not an oxidation state: in a salt it's usually smaller, and in an alloy it also counts how the atoms share the space.", "Our own script averages the atoms' charges, and gives any maximum of the density on a bond between two like atoms of a non-metal or metalloid to those atoms.", "The values leave out spin–orbit coupling.", "The remaining notes are on the crystal's structure and ground state.", "In a crystal of molecules, the gap in r²SCAN+rVV10 was typically 35 to 45% narrower than by G₀W₀ in our tests."], "structure": {"cell": {"a": 7.912, "b": 8.815, "c": 9.203, "alpha": 86.93, "beta": 107.48, "gamma": 95.98}, "sites": [["C", "2i", 0.0634, 0.2632, 0.1719], ["C", "2i", 0.2048, 0.3222, 0.2786], ["C", "2i", 0.2396, 0.8153, 0.1504], ["C", "2i", 0.2786, 0.8859, 0.4227], ["C", "2i", 0.3419, 0.7792, 0.0437], ["C", "2i", 0.3686, 0.8363, 0.3109], ["C", "2i", 0.3933, 0.337, 0.2719], ["H", "2i", 0.0787, 0.2162, 0.0704], ["H", "2i", 0.1354, 0.724, 0.1529], ["H", "2i", 0.1687, 0.8029, 0.4305], ["H", "2i", 0.175, 0.9205, 0.113], ["H", "2i", 0.2232, 0.9951, 0.3873], ["H", "2i", 0.3727, 0.8999, 0.5366], ["H", "2i", 0.3625, 0.3036, 0.0577], ["H", "2i", 0.4015, 0.6712, 0.0721], ["H", "2i", 0.4288, 0.7291, 0.3504], ["H", "2i", 0.4368, 0.4588, 0.2624], ["H", "2i", 0.446, 0.8695, 0.0401], ["H", "2i", 0.4785, 0.9203, 0.3052], ["H", "2i", 0.4792, 0.2947, 0.3798], ["O", "2i", 0.417, 0.2527, 0.1548], ["Te", "2i", 0.1944, 0.7589, 0.8066], ["Br", "2i", 0.1898, 0.3991, 0.4631], ["Br", "2i", 0.1824, 0.0577, 0.7941], ["Br", "2i", 0.2114, 0.4476, 0.8434]], "relaxed_in": "r²SCAN+rVV10", "starting_structure": "a measured one from the Crystallography Open Database"}, "values": {"mean_charges_e": {"C": -0.02, "H": 0.08, "O": -1.16, "Te": 1.34, "Br": -0.35}, "charges_of_unlike_sites_e": {"C1": -0.33, "C2": -0.13, "C3": 0.03, "C4": -0.02, "C5": -0.32, "C6": 0.04, "C7": 0.56, "H1": 0.13, "H2": 0.02, "H3": 0.01, "H4": 0.02, "H5": 0.02, "H6": -0.01, "H7": 0.59, "H8": 0.06, "H9": -0.02, "H10": 0.06, "H11": 0.08, "H12": 0.01, "H13": 0.07, "Br1": -0.06, "Br2": -0.46, "Br3": -0.54}, "mean_basin_volumes_Å3": {"C": 9.7, "H": 6.3, "O": 16.0, "Te": 23.8, "Br": 37.4}}, "ground_state": {"method": "r²SCAN+rVV10", "program": "our DFT code", "energy_above_hull_meV_per_atom": 144, "magnetic_order": "none"}, "notes_on_the_results": {"notes": ["The remaining notes are on the crystal's structure and ground state.", "Its volume ends 5% smaller than in the measured structure from which it began. The calculation leaves out thermal and zero-point expansion."]}, "run_times": {"this_property": ["Our DFT code, r²SCAN+rVV10 single point with Bader charges (50 atoms, 72 k-points): 26 s on 16 vCPUs (AMD EPYC)."]}}